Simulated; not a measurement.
{"material": "amorphous BeO on 4H-SiC", "family": "amorphous insulators on GaN and silicon carbide", "design": {"channel": "4H-SiC", "host": "Be", "guest": "Be", "share": 0.4, "nitrogen": 0}, "what": "one periodic stack of amorphous BeO and 4H-SiC(0001), with two interfaces", "formula": "Be71C120H24O83Si120", "method": "Quenched from the melt with the learned potential PET-MAD, and partly relaxed in r²SCAN with the channel's inner planes held. The barriers use this stack's line-up, HSE06 edges for the channel, and dielectric-dependent PBE0 edges for the vibrating glass. The channel is two mirrored halves, whose backs are capped with hydrogen and face each other across a gap.", "check_against_measurements": {"summary": "Barriers for holes were compared with 18 photoemission values from three groups, mostly of simple oxides on GaN. A change of insulator within one group's values was 0.63 eV off, against 1.03 eV for predicting no change, but among the metal oxides alone it was hardly better than predicting no change. Barriers for electrons failed the same check (1.6 eV off, no better than no change), and oxynitrides, the interface's own dipole and the other properties are unchecked.", "properties": {"barrier for holes": {"bar": "missed, with an error in a change of 0.63 eV, where 0.5 was allowed and predicting no change gives 1.03", "least_change_taken_as_resolved": "0.65 eV"}}, "failed": {"barrier for electrons": "an error in a change of 1.63 eV, against a bar of 0.50 and 1.60 for predicting no change"}}, "known_limit": "Against 12 measured cases on GaN and SiC, ten of this method's conduction edges were within about 0.8 eV, as often high as low. MgO's was about 3 eV too low, and that of an oxide of Al and Ti 1.5 eV too high. So a change in the barrier for electrons between insulators was no better than predicting none.", "caveats": ["By our own rule, a cell is partly crystallised if its cations' strongest Bragg peak is over half a perfect crystal's. Glassy ones have 0.15 to 0.4 of it, and some lie between.", "The hybrid's gaps of these glasses can miss those of real films by about 2 eV either way. Silica's is 9.9 eV against a measured 8.9 (Afanas'ev and Stesmans, 2000), and MgO's barriers on GaN are 2.3 eV for holes and 0.1 for electrons, against a measured 1.2 and 2.8 (Supardan and colleagues, 2019)."], "quench_ps": 15.0, "partly_crystallised": false, "strongest_bragg_peak_of_the_cations": 0.172, "barriers_ev": {"electrons": 2.586, "holes": 2.612}, "r2scan_gap_at_one_k_point_ev": 3.017, "largest_force_left_ev_angstrom": 0.108, "structure_from_learned_potential": {"lattice_angstrom": [[9.228, 5.328, 0.0], [-9.228, 5.328, 0.0], [0.0, 0.0, 43.289]], "sites_fractional": [["Si", 0.9834, 0.4909, 0.636], ["Si", 0.1694, 0.8454, 0.6345], ["Si", 0.0016, 0.0061, 0.6317], ["Si", 0.1609, 0.3384, 0.6327], ["Si", 0.332, 0.6693, 0.6342], ["Si", 0.3324, 0.1732, 0.6327], ["Si", 0.4953, 0.5029, 0.631], ["Si", 0.6692, 0.8404, 0.6327], ["Si", 0.4994, 0.0039, 0.6315], ["Si", 0.6599, 0.3387, 0.6334], ["Si", 0.8325, 0.6754, 0.6326], ["Si", 0.8302, 0.1675, 0.6331], ["C", 0.1604, 0.6675, 0.623], ["C", 0.334, 0.0058, 0.618], ["C", 0.1662, 0.1723, 0.6184], ["C", 0.3294, 0.504, 0.618], ["C", 0.4992, 0.8355, 0.6186], ["C", 0.4966, 0.337, 0.6176], ["C", 0.6645, 0.6713, 0.6184], ["C", 0.834, 0.0042, 0.6178], ["C", 0.6656, 0.1723, 0.6189], ["C", 0.8286, 0.5049, 0.6193], ["C", 0.002, 0.8384, 0.6182], ["C", 0.9934, 0.3346, 0.6183], ["Si", 0.165, 0.6664, 0.5764], ["Si", 0.3332, 0.001, 0.5747], ["Si", 0.1666, 0.1677, 0.5748], ["Si", 0.3325, 0.5007, 0.5747], ["Si", 0.4998, 0.8331, 0.5749], ["Si", 0.4994, 0.3335, 0.5744], ["Si", 0.6664, 0.6677, 0.5747], ["Si", 0.8335, 0.0009, 0.5746], ["Si", 0.6667, 0.168, 0.575], ["Si", 0.8328, 0.5008, 0.5753], ["Si", 0.0009, 0.8341, 0.5748], ["Si", 0.9985, 0.3336, 0.575], ["C", 0.1667, 0.5, 0.5605], ["C", 0.3333, 0.8333, 0.5605], ["C", 0.1667, 1.0, 0.5605], ["C", 0.3333, 0.3333, 0.5605], ["C", 0.5, 0.6667, 0.5605], ["C", 0.5, 0.1667, 0.5605], ["C", 0.6667, 0.5, 0.5605], ["C", 0.8333, 0.8333, 0.5605], ["C", 0.6667, 1.0, 0.5605], ["C", 0.8333, 0.3333, 0.5605], ["C", 0.0, 0.6667, 0.5605], ["C", 0.0, 0.1667, 0.5605], ["Si", 0.1667, 0.5, 0.5167], ["Si", 0.3333, 0.8333, 0.5167], ["Si", 0.1667, 1.0, 0.5167], ["Si", 0.3333, 0.3333, 0.5167], ["Si", 0.5, 0.6667, 0.5167], ["Si", 0.5, 0.1667, 0.5167], ["Si", 0.6667, 0.5, 0.5167], ["Si", 0.8333, 0.8333, 0.5167], ["Si", 0.6667, 1.0, 0.5167], ["Si", 0.8333, 0.3333, 0.5167], ["Si", 0.0, 0.6667, 0.5167], ["Si", 0.0, 0.1667, 0.5167], ["C", 0.1667, 0.6667, 0.5022], ["C", 0.3333, 0.0, 0.5022], ["C", 0.1667, 0.1667, 0.5022], ["C", 0.3333, 0.5, 0.5022], ["C", 0.5, 0.8333, 0.5022], ["C", 0.5, 0.3333, 0.5022], ["C", 0.6667, 0.6667, 0.5022], ["C", 0.8333, 0.0, 0.5022], ["C", 0.6667, 0.1667, 0.5022], ["C", 0.8333, 0.5, 0.5022], ["C", 0.0, 0.8333, 0.5022], ["C", 0.0, 0.3333, 0.5022], ["Si", 0.1667, 0.6667, 0.4585], ["Si", 0.3333, 0.0, 0.4585], ["Si", 0.1667, 0.1667, 0.4585], ["Si", 0.3333, 0.5, 0.4585], ["Si", 0.5, 0.8333, 0.4585], ["Si", 0.5, 0.3333, 0.4585], ["Si", 0.6667, 0.6667, 0.4585], ["Si", 0.8333, 0.0, 0.4585], ["Si", 0.6667, 0.1667, 0.4585], ["Si", 0.8333, 0.5, 0.4585], ["Si", 0.0, 0.8333, 0.4585], ["Si", 0.0, 0.3333, 0.4585], ["C", 1.0, 0.5, 0.4441], ["C", 0.1667, 0.8333, 0.4441], ["C", 0.0, 0.0, 0.4441], ["C", 0.1667, 0.3333, 0.4441], ["C", 0.3333, 0.6667, 0.4441], ["C", 0.3333, 0.1667, 0.4441], ["C", 0.5, 0.5, 0.4441], ["C", 0.6667, 0.8333, 0.4441], ["C", 0.5, 1.0, 0.4441], ["C", 0.6667, 0.3333, 0.4441], ["C", 0.8333, 0.6667, 0.4441], ["C", 0.8333, 0.1667, 0.4441], ["Si", 1.0, 0.5, 0.4004], ["Si", 0.1667, 0.8333, 0.4004], ["Si", 0.0, 0.0, 0.4004], ["Si", 0.1667, 0.3333, 0.4004], ["Si", 0.3333, 0.6667, 0.4004], ["Si", 0.3333, 0.1667, 0.4004], ["Si", 0.5, 0.5, 0.4004], ["Si", 0.6667, 0.8333, 0.4004], ["Si", 0.5, 1.0, 0.4004], ["Si", 0.6667, 0.3333, 0.4004], ["Si", 0.8333, 0.6667, 0.4004], ["Si", 0.8333, 0.1667, 0.4004], ["C", 0.1667, 0.6667, 0.3858], ["C", 0.3333, 0.0, 0.3858], ["C", 0.1667, 0.1667, 0.3858], ["C", 0.3333, 0.5, 0.3858], ["C", 0.5, 0.8333, 0.3858], ["C", 0.5, 0.3333, 0.3858], ["C", 0.6667, 0.6667, 0.3858], ["C", 0.8333, 0.0, 0.3858], ["C", 0.6667, 0.1667, 0.3858], ["C", 0.8333, 0.5, 0.3858], ["C", 0.0, 0.8333, 0.3858], ["C", 0.0, 0.3333, 0.3858], ["H", 0.1667, 0.6667, 0.3611], ["H", 0.3333, 0.0, 0.3611], ["H", 0.1667, 0.1667, 0.3611], ["H", 0.3333, 0.5, 0.3611], ["H", 0.5, 0.8333, 0.3611], ["H", 0.5, 0.3333, 0.3611], ["H", 0.6667, 0.6667, 0.3611], ["H", 0.8333, 0.0, 0.3611], ["H", 0.6667, 0.1667, 0.3611], ["H", 0.8333, 0.5, 0.3611], ["H", 0.0, 0.8333, 0.3611], ["H", 0.0, 0.3333, 0.3611], ["Si", 0.0025, 0.5006, 0.9988], ["Si", 0.166, 0.8357, 0.0005], ["Si", 0.9966, 0.9927, 0.0006], ["Si", 0.1626, 0.3327, 0.9971], ["Si", 0.3334, 0.6674, 0.9995], ["Si", 0.3331, 0.176, 0.9974], ["Si", 0.5052, 0.499, 0.9986], ["Si", 0.6695, 0.8294, 0.0018], ["Si", 0.4963, 0.998, 0.9995], ["Si", 0.6737, 0.3329, 0.9997], ["Si", 0.8366, 0.6649, 0.0021], ["Si", 0.8327, 0.1584, 0.9999], ["C", 0.1667, 0.6679, 0.0142], ["C", 0.3325, 0.0047, 0.0134], ["C", 0.1636, 0.1663, 0.0128], ["C", 0.334, 0.4974, 0.0124], ["C", 0.5016, 0.8335, 0.014], ["C", 0.5038, 0.3328, 0.0133], ["C", 0.6675, 0.6626, 0.0155], ["C", 0.8342, 0.9967, 0.0161], ["C", 0.6665, 0.163, 0.0135], ["C", 0.8365, 0.4987, 0.0149], ["C", 0.0008, 0.8315, 0.0159], ["C", 0.9986, 0.3321, 0.0132], ["Si", 0.1662, 0.6667, 0.0579], ["Si", 0.3332, 0.0015, 0.0577], ["Si", 0.1663, 0.167, 0.0574], ["Si", 0.3333, 0.4991, 0.0571], ["Si", 0.5001, 0.8335, 0.058], ["Si", 0.5005, 0.3331, 0.0575], ["Si", 0.6663, 0.6655, 0.0586], ["Si", 0.8337, 0.9997, 0.0588], ["Si", 0.6665, 0.1659, 0.0578], ["Si", 0.8341, 0.4996, 0.0584], ["Si", 0.0003, 0.8332, 0.0589], ["Si", 0.0001, 0.3332, 0.0575], ["C", 0.1667, 0.5, 0.0726], ["C", 0.3333, 0.8333, 0.0726], ["C", 0.1667, 1.0, 0.0726], ["C", 0.3333, 0.3333, 0.0726], ["C", 0.5, 0.6667, 0.0726], ["C", 0.5, 0.1667, 0.0726], ["C", 0.6667, 0.5, 0.0726], ["C", 0.8333, 0.8333, 0.0726], ["C", 0.6667, 1.0, 0.0726], ["C", 0.8333, 0.3333, 0.0726], ["C", 0.0, 0.6667, 0.0726], ["C", 0.0, 0.1667, 0.0726], ["Si", 0.1667, 0.5, 0.1163], ["Si", 0.3333, 0.8333, 0.1163], ["Si", 0.1667, 1.0, 0.1163], ["Si", 0.3333, 0.3333, 0.1163], ["Si", 0.5, 0.6667, 0.1163], ["Si", 0.5, 0.1667, 0.1163], ["Si", 0.6667, 0.5, 0.1163], ["Si", 0.8333, 0.8333, 0.1163], ["Si", 0.6667, 1.0, 0.1163], ["Si", 0.8333, 0.3333, 0.1163], ["Si", 0.0, 0.6667, 0.1163], ["Si", 0.0, 0.1667, 0.1163], ["C", 0.1667, 0.6667, 0.1309], ["C", 0.3333, 0.0, 0.1309], ["C", 0.1667, 0.1667, 0.1309], ["C", 0.3333, 0.5, 0.1309], ["C", 0.5, 0.8333, 0.1309], ["C", 0.5, 0.3333, 0.1309], ["C", 0.6667, 0.6667, 0.1309], ["C", 0.8333, 0.0, 0.1309], ["C", 0.6667, 0.1667, 0.1309], ["C", 0.8333, 0.5, 0.1309], ["C", 0.0, 0.8333, 0.1309], ["C", 0.0, 0.3333, 0.1309], ["Si", 0.1667, 0.6667, 0.1745], ["Si", 0.3333, 0.0, 0.1745], ["Si", 0.1667, 0.1667, 0.1745], ["Si", 0.3333, 0.5, 0.1745], ["Si", 0.5, 0.8333, 0.1745], ["Si", 0.5, 0.3333, 0.1745], ["Si", 0.6667, 0.6667, 0.1745], ["Si", 0.8333, 0.0, 0.1745], ["Si", 0.6667, 0.1667, 0.1745], ["Si", 0.8333, 0.5, 0.1745], ["Si", 0.0, 0.8333, 0.1745], ["Si", 0.0, 0.3333, 0.1745], ["C", 1.0, 0.5, 0.1889], ["C", 0.1667, 0.8333, 0.1889], ["C", 0.0, 0.0, 0.1889], ["C", 0.1667, 0.3333, 0.1889], ["C", 0.3333, 0.6667, 0.1889], ["C", 0.3333, 0.1667, 0.1889], ["C", 0.5, 0.5, 0.1889], ["C", 0.6667, 0.8333, 0.1889], ["C", 0.5, 1.0, 0.1889], ["C", 0.6667, 0.3333, 0.1889], ["C", 0.8333, 0.6667, 0.1889], ["C", 0.8333, 0.1667, 0.1889], ["Si", 1.0, 0.5, 0.2327], ["Si", 0.1667, 0.8333, 0.2327], ["Si", 0.0, 0.0, 0.2327], ["Si", 0.1667, 0.3333, 0.2327], ["Si", 0.3333, 0.6667, 0.2327], ["Si", 0.3333, 0.1667, 0.2327], ["Si", 0.5, 0.5, 0.2327], ["Si", 0.6667, 0.8333, 0.2327], ["Si", 0.5, 1.0, 0.2327], ["Si", 0.6667, 0.3333, 0.2327], ["Si", 0.8333, 0.6667, 0.2327], ["Si", 0.8333, 0.1667, 0.2327], ["C", 0.1667, 0.6667, 0.2472], ["C", 0.3333, 0.0, 0.2472], ["C", 0.1667, 0.1667, 0.2472], ["C", 0.3333, 0.5, 0.2472], ["C", 0.5, 0.8333, 0.2472], ["C", 0.5, 0.3333, 0.2472], ["C", 0.6667, 0.6667, 0.2472], ["C", 0.8333, 0.0, 0.2472], ["C", 0.6667, 0.1667, 0.2472], ["C", 0.8333, 0.5, 0.2472], ["C", 0.0, 0.8333, 0.2472], ["C", 0.0, 0.3333, 0.2472], ["H", 0.1667, 0.6667, 0.2719], ["H", 0.3333, 0.0, 0.2719], ["H", 0.1667, 0.1667, 0.2719], ["H", 0.3333, 0.5, 0.2719], ["H", 0.5, 0.8333, 0.2719], ["H", 0.5, 0.3333, 0.2719], ["H", 0.6667, 0.6667, 0.2719], ["H", 0.8333, 0.0, 0.2719], ["H", 0.6667, 0.1667, 0.2719], ["H", 0.8333, 0.5, 0.2719], ["H", 0.0, 0.8333, 0.2719], ["H", 0.0, 0.3333, 0.2719], ["O", 0.085, 0.8145, 0.7567], ["Be", 0.2848, 0.3383, 0.7846], ["Be", 0.6582, 0.141, 0.7313], ["Be", 0.5329, 0.4376, 0.7891], ["Be", 0.4527, 0.3503, 0.9344], ["Be", 0.3619, 0.9248, 0.8775], ["Be", 0.2166, 0.229, 0.8875], ["O", 0.8423, 0.01, 0.9148], ["Be", 0.5667, 0.525, 0.8537], ["Be", 0.8076, 0.9927, 0.8787], ["Be", 0.515, 0.0254, 0.8277], ["O", 0.5157, 0.8066, 0.9193], ["O", 0.6636, 0.8403, 0.8684], ["O", 0.7061, 0.3453, 0.962], ["O", 0.9285, 0.3453, 0.825], ["O", 0.1733, 0.6374, 0.7279], ["O", 0.2604, 0.3269, 0.7181], ["O", 0.8451, 0.1657, 0.7704], ["O", 0.335, 0.9102, 0.8167], ["Be", 0.0313, 0.4749, 0.8038], ["O", 0.6934, 0.8195, 0.9646], ["O", 0.3329, 0.182, 0.671], ["Be", 0.8304, 0.9684, 0.9501], ["Be", 0.0598, 0.4971, 0.7386], ["O", 0.7999, 0.5362, 0.7179], ["Be", 0.0636, 0.0389, 0.841], ["Be", 0.9248, 0.9351, 0.8035], ["Be", 0.0307, 0.9197, 0.7423], ["O", 0.8335, 0.1456, 0.8657], ["Be", 0.027, 0.7845, 0.7906], ["Be", 0.5945, 0.33, 0.8819], ["O", 0.6677, 0.416, 0.7707], ["Be", 0.3107, 0.5635, 0.8128], ["O", 0.1476, 0.3312, 0.9586], ["O", 0.4277, 0.267, 0.799], ["O", 0.534, 0.509, 0.9606], ["O", 0.9827, 0.8143, 0.9103], ["O", 0.6316, 0.9949, 0.7198], ["O", 0.4845, 0.4956, 0.669], ["Be", 0.4864, 0.3457, 0.6854], ["O", 0.1994, 0.893, 0.672], ["Be", 0.7897, 0.8384, 0.7503], ["O", 0.8135, 0.1523, 0.6713], ["Be", 0.9908, 0.9743, 0.9025], ["O", 0.471, 0.9929, 0.9618], ["O", 0.9767, 0.1045, 0.8172], ["O", 0.0505, 0.6138, 0.8813], ["O", 0.1345, 0.319, 0.8716], ["O", 0.4578, 0.5747, 0.8704], ["O", 0.6401, 0.3499, 0.671], ["O", 0.2005, 0.8945, 0.8663], ["Be", 0.6568, 0.4446, 0.7361], ["O", 0.9555, 0.4556, 0.7679], ["Be", 0.8374, 0.5057, 0.7773], ["Be", 0.5074, 0.8349, 0.7953], ["O", 0.1282, 0.1153, 0.9121], ["O", 0.613, 0.9799, 0.8084], ["Be", 0.9976, 0.825, 0.9475], ["Be", 0.982, 0.2687, 0.884], ["O", 0.26, 0.4022, 0.815], ["O", 0.1459, 0.0432, 0.7217], ["O", 0.6899, 0.687, 0.9151], ["Be", 0.1949, 0.7865, 0.7384], ["O", 0.8286, 0.1199, 0.9631], ["O", 0.5642, 0.114, 0.7603], ["Be", 0.4353, 0.5935, 0.6859], ["Be", 0.2783, 0.752, 0.8294], ["O", 0.6944, 0.8653, 0.6709], ["O", 0.1586, 0.8525, 0.9619], ["Be", 0.4952, 0.6791, 0.7528], ["O", 0.7884, 0.8052, 0.8178], ["O", 0.4504, 0.7953, 0.7627], ["O", 0.8976, 0.6322, 0.8009], ["Be", 0.7714, 0.3127, 0.835], ["Be", 0.804, 0.6565, 0.8999], ["O", 0.5194, 0.0488, 0.8634], ["O", 0.0205, 0.3493, 0.7214], ["O", 0.3505, 0.6687, 0.6722], ["Be", 0.2104, 0.9271, 0.8319], ["Be", 0.8461, 0.5084, 0.9478], ["Be", 0.6295, 0.2427, 0.933], ["Be", 0.7829, 0.6451, 0.824], ["Be", 0.1873, 0.2973, 0.8406], ["Be", 0.8265, 0.1573, 0.9275], ["O", 0.3571, 0.9165, 0.9132], ["Be", 0.7808, 0.4139, 0.6945], ["O", 0.2291, 0.1751, 0.8488], ["O", 0.0721, 0.919, 0.8151], ["Be", 0.0778, 0.7769, 0.8866], ["O", 0.8355, 0.7079, 0.6696], ["O", 0.337, 0.7428, 0.8624], ["Be", 0.1694, 0.0401, 0.6866], ["Be", 0.1871, 0.1883, 0.7371], ["Be", 0.4065, 0.4345, 0.7326], ["O", 0.9963, 0.4975, 0.9603], ["O", 0.4227, 0.4699, 0.768], ["Be", 0.2099, 0.2357, 0.9378], ["Be", 0.1466, 0.3457, 0.7033], ["O", 0.1447, 0.2181, 0.7689], ["Be", 0.332, 0.4836, 0.8942], ["Be", 0.6739, 0.1487, 0.8791], ["O", 0.143, 0.3487, 0.6689], ["O", 0.9527, 0.3185, 0.9146], ["Be", 0.5179, 0.9553, 0.9254], ["O", 0.7745, 0.2865, 0.7184], ["Be", 0.3671, 0.6862, 0.9305], ["Be", 0.9791, 0.132, 0.7782], ["Be", 0.4847, 0.7241, 0.8557], ["Be", 0.6624, 0.9976, 0.6855], ["Be", 0.0804, 0.4241, 0.9378], ["Be", 0.6165, 0.7674, 0.9018], ["O", 0.745, 0.3331, 0.8701], ["O", 0.2442, 0.5559, 0.9103], ["O", 0.6508, 0.2214, 0.8118], ["O", 0.428, 0.6186, 0.72], ["Be", 0.8502, 0.8698, 0.6838], ["O", 0.9294, 0.9546, 0.7673], ["Be", 0.2047, 0.6321, 0.8837], ["Be", 0.7881, 0.8091, 0.8547], ["O", 0.8495, 0.6645, 0.9635], ["Be", 0.8928, 0.4767, 0.8897], ["O", 0.3479, 0.8786, 0.72], ["O", 0.6639, 0.1257, 0.9168], ["O", 0.9381, 0.9571, 0.8665], ["O", 0.8564, 0.8211, 0.7188], ["Be", 0.3243, 0.6938, 0.7127], ["O", 0.8215, 0.5251, 0.9134], ["O", 0.5091, 0.3584, 0.8578], ["O", 0.5008, 0.9931, 0.6694], ["O", 0.332, 0.3558, 0.9123], ["Be", 0.5597, 0.2407, 0.7848], ["O", 0.1872, 0.604, 0.8112], ["O", 0.7653, 0.6472, 0.862], ["O", 0.5405, 0.2925, 0.9154], ["O", 0.332, 0.2152, 0.9601], ["Be", 0.3119, 0.9227, 0.9453], ["O", 0.9269, 0.4427, 0.6725], ["O", 0.4732, 0.7005, 0.8165], ["Be", 0.9035, 0.1878, 0.8319], ["Be", 0.4903, 0.9317, 0.742], ["O", 0.9735, 0.9591, 0.9629], ["O", 0.6506, 0.7307, 0.7656], ["Be", 0.3531, 0.9327, 0.6873], ["Be", 0.6678, 0.6661, 0.9494], ["O", 0.6098, 0.553, 0.8156], ["Be", 0.3948, 0.259, 0.8345], ["Be", 0.8966, 0.2973, 0.6933], ["Be", 0.631, 0.7028, 0.8022], ["O", 0.5157, 0.3883, 0.7197], ["Be", 0.6854, 0.116, 0.787], ["Be", 0.8896, 0.2946, 0.7485], ["O", 0.006, 0.9984, 0.6698], ["Be", 0.832, 0.6766, 0.7044], ["O", 0.3208, 0.6727, 0.9632]]}, "structure_after_r2scan": {"lattice_angstrom": [[9.228, 5.328, 0.0], [-9.228, 5.328, 0.0], [0.0, 0.0, 43.289]], "sites_fractional": [["Si", 0.9855, 0.4903, 0.6357], ["Si", 0.1697, 0.8439, 0.6347], ["Si", 0.0014, 0.0039, 0.6319], ["Si", 0.1614, 0.3362, 0.6327], ["Si", 0.3327, 0.6666, 0.634], ["Si", 0.333, 0.1711, 0.6328], ["Si", 0.497, 0.5011, 0.6311], ["Si", 0.669, 0.8386, 0.6326], ["Si", 0.4988, 0.0016, 0.6318], ["Si", 0.6616, 0.3365, 0.6329], ["Si", 0.8329, 0.6736, 0.6323], ["Si", 0.8309, 0.1664, 0.6332], ["C", 0.1615, 0.6664, 0.6233], ["C", 0.3342, 0.0041, 0.618], ["C", 0.1665, 0.1705, 0.6185], ["C", 0.3304, 0.5018, 0.6181], ["C", 0.499, 0.8338, 0.6187], ["C", 0.4975, 0.3353, 0.6176], ["C", 0.6647, 0.6697, 0.6183], ["C", 0.8341, 0.0028, 0.6179], ["C", 0.6657, 0.1699, 0.6189], ["C", 0.8299, 0.5036, 0.6192], ["C", 0.0022, 0.8369, 0.6182], ["C", 0.9945, 0.3333, 0.6182], ["Si", 0.1651, 0.6662, 0.5764], ["Si", 0.3333, 0.0007, 0.5748], ["Si", 0.1666, 0.1673, 0.5749], ["Si", 0.3326, 0.5003, 0.5748], ["Si", 0.4999, 0.8329, 0.575], ["Si", 0.4993, 0.3332, 0.5745], ["Si", 0.6662, 0.6674, 0.5747], ["Si", 0.8337, 0.0007, 0.5746], ["Si", 0.6667, 0.1675, 0.5751], ["Si", 0.833, 0.5006, 0.5753], ["Si", 0.001, 0.8338, 0.5749], ["Si", 0.9985, 0.3331, 0.575], ["C", 0.1667, 0.5, 0.5605], ["C", 0.3333, 0.8333, 0.5605], ["C", 0.1667, 1.0, 0.5605], ["C", 0.3333, 0.3333, 0.5605], ["C", 0.5, 0.6667, 0.5605], ["C", 0.5, 0.1667, 0.5605], ["C", 0.6667, 0.5, 0.5605], ["C", 0.8333, 0.8333, 0.5605], ["C", 0.6667, 1.0, 0.5605], ["C", 0.8333, 0.3333, 0.5605], ["C", 0.0, 0.6667, 0.5605], ["C", 0.0, 0.1667, 0.5605], ["Si", 0.1667, 0.5, 0.5167], ["Si", 0.3333, 0.8333, 0.5167], ["Si", 0.1667, 1.0, 0.5167], ["Si", 0.3333, 0.3333, 0.5167], ["Si", 0.5, 0.6667, 0.5167], ["Si", 0.5, 0.1667, 0.5167], ["Si", 0.6667, 0.5, 0.5167], ["Si", 0.8333, 0.8333, 0.5167], ["Si", 0.6667, 1.0, 0.5167], ["Si", 0.8333, 0.3333, 0.5167], ["Si", 0.0, 0.6667, 0.5167], ["Si", 0.0, 0.1667, 0.5167], ["C", 0.1667, 0.6667, 0.5022], ["C", 0.3333, 0.0, 0.5022], ["C", 0.1667, 0.1667, 0.5022], ["C", 0.3333, 0.5, 0.5022], ["C", 0.5, 0.8333, 0.5022], ["C", 0.5, 0.3333, 0.5022], ["C", 0.6667, 0.6667, 0.5022], ["C", 0.8333, 0.0, 0.5022], ["C", 0.6667, 0.1667, 0.5022], ["C", 0.8333, 0.5, 0.5022], ["C", 0.0, 0.8333, 0.5022], ["C", 0.0, 0.3333, 0.5022], ["Si", 0.1667, 0.6667, 0.4585], ["Si", 0.3333, 0.0, 0.4585], ["Si", 0.1667, 0.1667, 0.4585], ["Si", 0.3333, 0.5, 0.4585], ["Si", 0.5, 0.8333, 0.4585], ["Si", 0.5, 0.3333, 0.4585], ["Si", 0.6667, 0.6667, 0.4585], ["Si", 0.8333, 0.0, 0.4585], ["Si", 0.6667, 0.1667, 0.4585], ["Si", 0.8333, 0.5, 0.4585], ["Si", 0.0, 0.8333, 0.4585], ["Si", 0.0, 0.3333, 0.4585], ["C", 1.0, 0.5, 0.4441], ["C", 0.1667, 0.8333, 0.4441], ["C", 0.0, 0.0, 0.4441], ["C", 0.1667, 0.3333, 0.4441], ["C", 0.3333, 0.6667, 0.4441], ["C", 0.3333, 0.1667, 0.4441], ["C", 0.5, 0.5, 0.4441], ["C", 0.6667, 0.8333, 0.4441], ["C", 0.5, 1.0, 0.4441], ["C", 0.6667, 0.3333, 0.4441], ["C", 0.8333, 0.6667, 0.4441], ["C", 0.8333, 0.1667, 0.4441], ["Si", 1.0, 0.5, 0.4004], ["Si", 0.1667, 0.8333, 0.4004], ["Si", 0.0, 0.0, 0.4004], ["Si", 0.1667, 0.3333, 0.4004], ["Si", 0.3333, 0.6667, 0.4004], ["Si", 0.3333, 0.1667, 0.4004], ["Si", 0.5, 0.5, 0.4004], ["Si", 0.6667, 0.8333, 0.4004], ["Si", 0.5, 1.0, 0.4004], ["Si", 0.6667, 0.3333, 0.4004], ["Si", 0.8333, 0.6667, 0.4004], ["Si", 0.8333, 0.1667, 0.4004], ["C", 0.1667, 0.6667, 0.3858], ["C", 0.3333, 0.0, 0.3858], ["C", 0.1667, 0.1667, 0.3858], ["C", 0.3333, 0.5, 0.3858], ["C", 0.5, 0.8333, 0.3858], ["C", 0.5, 0.3333, 0.3858], ["C", 0.6667, 0.6667, 0.3858], ["C", 0.8333, 0.0, 0.3858], ["C", 0.6667, 0.1667, 0.3858], ["C", 0.8333, 0.5, 0.3858], ["C", 0.0, 0.8333, 0.3858], ["C", 0.0, 0.3333, 0.3858], ["H", 0.1667, 0.6667, 0.3611], ["H", 0.3333, 0.0, 0.3611], ["H", 0.1667, 0.1667, 0.3611], ["H", 0.3333, 0.5, 0.3611], ["H", 0.5, 0.8333, 0.3611], ["H", 0.5, 0.3333, 0.3611], ["H", 0.6667, 0.6667, 0.3611], ["H", 0.8333, 0.0, 0.3611], ["H", 0.6667, 0.1667, 0.3611], ["H", 0.8333, 0.5, 0.3611], ["H", 0.0, 0.8333, 0.3611], ["H", 0.0, 0.3333, 0.3611], ["Si", 0.0018, 0.4966, 0.9997], ["Si", 0.1671, 0.8342, 0.0009], ["Si", 0.9968, 0.9904, 0.0008], ["Si", 0.1634, 0.3295, 0.9983], ["Si", 0.3339, 0.6659, 0.9992], ["Si", 0.3336, 0.1734, 0.9978], ["Si", 0.505, 0.4975, 0.9989], ["Si", 0.6688, 0.8272, 0.0024], ["Si", 0.497, 0.9972, 0.9999], ["Si", 0.6737, 0.3313, 0.0001], ["Si", 0.8395, 0.6633, 0.002], ["Si", 0.832, 0.1552, 0.0002], ["C", 0.167, 0.6656, 0.0141], ["C", 0.3333, 0.0032, 0.0138], ["C", 0.164, 0.1635, 0.0131], ["C", 0.3343, 0.4963, 0.0126], ["C", 0.5015, 0.8319, 0.0142], ["C", 0.504, 0.3314, 0.0134], ["C", 0.6688, 0.6608, 0.0154], ["C", 0.8342, 0.9943, 0.0162], ["C", 0.6671, 0.1617, 0.0137], ["C", 0.8364, 0.4964, 0.0154], ["C", 0.0019, 0.8304, 0.0162], ["C", 0.9985, 0.3287, 0.0138], ["Si", 0.1663, 0.6664, 0.0579], ["Si", 0.3332, 0.0013, 0.0577], ["Si", 0.1661, 0.1661, 0.0575], ["Si", 0.3335, 0.4991, 0.0572], ["Si", 0.5002, 0.8333, 0.0579], ["Si", 0.5006, 0.3328, 0.0576], ["Si", 0.6667, 0.6651, 0.0585], ["Si", 0.8337, 0.9992, 0.0589], ["Si", 0.6666, 0.1656, 0.0578], ["Si", 0.8339, 0.4993, 0.0585], ["Si", 0.0004, 0.833, 0.0589], ["Si", 0.9997, 0.3324, 0.0577], ["C", 0.1667, 0.5, 0.0726], ["C", 0.3333, 0.8333, 0.0726], ["C", 0.1667, 1.0, 0.0726], ["C", 0.3333, 0.3333, 0.0726], ["C", 0.5, 0.6667, 0.0726], ["C", 0.5, 0.1667, 0.0726], ["C", 0.6667, 0.5, 0.0726], ["C", 0.8333, 0.8333, 0.0726], ["C", 0.6667, 1.0, 0.0726], ["C", 0.8333, 0.3333, 0.0726], ["C", 0.0, 0.6667, 0.0726], ["C", 0.0, 0.1667, 0.0726], ["Si", 0.1667, 0.5, 0.1163], ["Si", 0.3333, 0.8333, 0.1163], ["Si", 0.1667, 1.0, 0.1163], ["Si", 0.3333, 0.3333, 0.1163], ["Si", 0.5, 0.6667, 0.1163], ["Si", 0.5, 0.1667, 0.1163], ["Si", 0.6667, 0.5, 0.1163], ["Si", 0.8333, 0.8333, 0.1163], ["Si", 0.6667, 1.0, 0.1163], ["Si", 0.8333, 0.3333, 0.1163], ["Si", 0.0, 0.6667, 0.1163], ["Si", 0.0, 0.1667, 0.1163], ["C", 0.1667, 0.6667, 0.1309], ["C", 0.3333, 0.0, 0.1309], ["C", 0.1667, 0.1667, 0.1309], ["C", 0.3333, 0.5, 0.1309], ["C", 0.5, 0.8333, 0.1309], ["C", 0.5, 0.3333, 0.1309], ["C", 0.6667, 0.6667, 0.1309], ["C", 0.8333, 0.0, 0.1309], ["C", 0.6667, 0.1667, 0.1309], ["C", 0.8333, 0.5, 0.1309], ["C", 0.0, 0.8333, 0.1309], ["C", 0.0, 0.3333, 0.1309], ["Si", 0.1667, 0.6667, 0.1745], ["Si", 0.3333, 0.0, 0.1745], ["Si", 0.1667, 0.1667, 0.1745], ["Si", 0.3333, 0.5, 0.1745], ["Si", 0.5, 0.8333, 0.1745], ["Si", 0.5, 0.3333, 0.1745], ["Si", 0.6667, 0.6667, 0.1745], ["Si", 0.8333, 0.0, 0.1745], ["Si", 0.6667, 0.1667, 0.1745], ["Si", 0.8333, 0.5, 0.1745], ["Si", 0.0, 0.8333, 0.1745], ["Si", 0.0, 0.3333, 0.1745], ["C", 1.0, 0.5, 0.1889], ["C", 0.1667, 0.8333, 0.1889], ["C", 0.0, 0.0, 0.1889], ["C", 0.1667, 0.3333, 0.1889], ["C", 0.3333, 0.6667, 0.1889], ["C", 0.3333, 0.1667, 0.1889], ["C", 0.5, 0.5, 0.1889], ["C", 0.6667, 0.8333, 0.1889], ["C", 0.5, 1.0, 0.1889], ["C", 0.6667, 0.3333, 0.1889], ["C", 0.8333, 0.6667, 0.1889], ["C", 0.8333, 0.1667, 0.1889], ["Si", 1.0, 0.5, 0.2327], ["Si", 0.1667, 0.8333, 0.2327], ["Si", 0.0, 0.0, 0.2327], ["Si", 0.1667, 0.3333, 0.2327], ["Si", 0.3333, 0.6667, 0.2327], ["Si", 0.3333, 0.1667, 0.2327], ["Si", 0.5, 0.5, 0.2327], ["Si", 0.6667, 0.8333, 0.2327], ["Si", 0.5, 1.0, 0.2327], ["Si", 0.6667, 0.3333, 0.2327], ["Si", 0.8333, 0.6667, 0.2327], ["Si", 0.8333, 0.1667, 0.2327], ["C", 0.1667, 0.6667, 0.2472], ["C", 0.3333, 0.0, 0.2472], ["C", 0.1667, 0.1667, 0.2472], ["C", 0.3333, 0.5, 0.2472], ["C", 0.5, 0.8333, 0.2472], ["C", 0.5, 0.3333, 0.2472], ["C", 0.6667, 0.6667, 0.2472], ["C", 0.8333, 0.0, 0.2472], ["C", 0.6667, 0.1667, 0.2472], ["C", 0.8333, 0.5, 0.2472], ["C", 0.0, 0.8333, 0.2472], ["C", 0.0, 0.3333, 0.2472], ["H", 0.1667, 0.6667, 0.2719], ["H", 0.3333, 0.0, 0.2719], ["H", 0.1667, 0.1667, 0.2719], ["H", 0.3333, 0.5, 0.2719], ["H", 0.5, 0.8333, 0.2719], ["H", 0.5, 0.3333, 0.2719], ["H", 0.6667, 0.6667, 0.2719], ["H", 0.8333, 0.0, 0.2719], ["H", 0.6667, 0.1667, 0.2719], ["H", 0.8333, 0.5, 0.2719], ["H", 0.0, 0.8333, 0.2719], ["H", 0.0, 0.3333, 0.2719], ["O", 0.0875, 0.8105, 0.7573], ["Be", 0.2767, 0.3385, 0.7835], ["Be", 0.6711, 0.1423, 0.7322], ["Be", 0.5357, 0.4222, 0.7896], ["Be", 0.4524, 0.3441, 0.9343], ["Be", 0.3655, 0.9256, 0.8779], ["Be", 0.2165, 0.229, 0.8881], ["O", 0.8147, 0.9889, 0.915], ["Be", 0.5662, 0.5173, 0.8523], ["Be", 0.8169, 0.9924, 0.8778], ["Be", 0.507, 0.0071, 0.8289], ["O", 0.525, 0.8165, 0.92], ["O", 0.671, 0.8399, 0.8682], ["O", 0.7065, 0.3447, 0.9625], ["O", 0.9528, 0.3505, 0.8266], ["O", 0.1854, 0.6469, 0.7266], ["O", 0.2663, 0.3248, 0.718], ["O", 0.8532, 0.1648, 0.7697], ["O", 0.338, 0.9078, 0.8171], ["Be", 0.0469, 0.4754, 0.804], ["O", 0.6911, 0.8155, 0.9652], ["O", 0.3361, 0.1788, 0.6711], ["Be", 0.8299, 0.9623, 0.9505], ["Be", 0.0686, 0.5055, 0.7379], ["O", 0.8048, 0.5342, 0.717], ["Be", 0.0708, 0.0399, 0.8403], ["Be", 0.9271, 0.9288, 0.8038], ["Be", 0.0384, 0.9185, 0.7437], ["O", 0.8391, 0.1437, 0.8658], ["Be", 0.0301, 0.7788, 0.7911], ["Be", 0.6056, 0.3328, 0.8825], ["O", 0.6768, 0.4169, 0.7701], ["Be", 0.3227, 0.5656, 0.8134], ["O", 0.1446, 0.3223, 0.9598], ["O", 0.448, 0.2532, 0.8014], ["O", 0.531, 0.5078, 0.9607], ["O", 0.9948, 0.8117, 0.9107], ["O", 0.6312, 0.9941, 0.7197], ["O", 0.49, 0.4931, 0.6693], ["Be", 0.4907, 0.3375, 0.6848], ["O", 0.1976, 0.8916, 0.6723], ["Be", 0.7937, 0.8352, 0.7501], ["O", 0.816, 0.152, 0.6715], ["Be", 0.018, 0.9641, 0.8998], ["O", 0.4728, 0.9959, 0.9622], ["O", 0.9787, 0.0975, 0.8171], ["O", 0.0607, 0.6102, 0.882], ["O", 0.1327, 0.3086, 0.8711], ["O", 0.4602, 0.5659, 0.8674], ["O", 0.6441, 0.3457, 0.6707], ["O", 0.2029, 0.891, 0.8665], ["Be", 0.6648, 0.4384, 0.7356], ["O", 0.9683, 0.458, 0.7682], ["Be", 0.8431, 0.4988, 0.7788], ["Be", 0.5189, 0.8395, 0.7947], ["O", 0.1269, 0.1124, 0.9124], ["O", 0.6172, 0.9839, 0.8093], ["Be", 0.0003, 0.8193, 0.9482], ["Be", 0.9851, 0.2639, 0.8848], ["O", 0.264, 0.4019, 0.8146], ["O", 0.1437, 0.04, 0.7218], ["O", 0.694, 0.692, 0.9155], ["Be", 0.2054, 0.7962, 0.7383], ["O", 0.8267, 0.1143, 0.9634], ["O", 0.5769, 0.1176, 0.7612], ["Be", 0.4501, 0.5965, 0.686], ["Be", 0.286, 0.7513, 0.8293], ["O", 0.6919, 0.8617, 0.671], ["O", 0.1626, 0.8531, 0.9625], ["Be", 0.5126, 0.7146, 0.7491], ["O", 0.7906, 0.7989, 0.8178], ["O", 0.4546, 0.8093, 0.7625], ["O", 0.9031, 0.6269, 0.8021], ["Be", 0.7955, 0.3211, 0.8354], ["Be", 0.7993, 0.6497, 0.9], ["O", 0.5224, 0.052, 0.8632], ["O", 0.0321, 0.3562, 0.7213], ["O", 0.3526, 0.661, 0.6721], ["Be", 0.213, 0.9237, 0.8321], ["Be", 0.8487, 0.5085, 0.9482], ["Be", 0.6312, 0.2421, 0.9337], ["Be", 0.7859, 0.6394, 0.824], ["Be", 0.2022, 0.3009, 0.8412], ["Be", 0.8163, 0.1434, 0.9276], ["O", 0.3583, 0.9173, 0.9135], ["Be", 0.7862, 0.4127, 0.6936], ["O", 0.2372, 0.1737, 0.8488], ["O", 0.0758, 0.9148, 0.8152], ["Be", 0.0851, 0.7701, 0.8871], ["O", 0.8353, 0.706, 0.6693], ["O", 0.3486, 0.7468, 0.862], ["Be", 0.1657, 0.033, 0.6866], ["Be", 0.1867, 0.1851, 0.7368], ["Be", 0.4132, 0.4125, 0.7338], ["O", 0.9928, 0.4848, 0.9612], ["O", 0.4235, 0.442, 0.7683], ["Be", 0.2106, 0.2319, 0.9384], ["Be", 0.1533, 0.3449, 0.703], ["O", 0.1419, 0.2148, 0.7683], ["Be", 0.3529, 0.4913, 0.8946], ["Be", 0.6784, 0.1485, 0.8786], ["O", 0.1434, 0.345, 0.6689], ["O", 0.9512, 0.2998, 0.9163], ["Be", 0.5194, 0.9592, 0.9259], ["O", 0.7845, 0.2878, 0.7188], ["Be", 0.3769, 0.6902, 0.93], ["Be", 0.9786, 0.1258, 0.7782], ["Be", 0.4971, 0.7239, 0.8566], ["Be", 0.6604, 0.9967, 0.6854], ["Be", 0.0547, 0.3921, 0.9428], ["Be", 0.6564, 0.8131, 0.9056], ["O", 0.758, 0.3368, 0.8703], ["O", 0.2693, 0.5649, 0.9083], ["O", 0.6915, 0.2443, 0.8097], ["O", 0.4375, 0.6268, 0.7198], ["Be", 0.848, 0.866, 0.6836], ["O", 0.9327, 0.948, 0.7676], ["Be", 0.2182, 0.6313, 0.8831], ["Be", 0.7915, 0.8035, 0.8547], ["O", 0.8664, 0.662, 0.9642], ["Be", 0.8983, 0.4821, 0.8888], ["O", 0.3486, 0.9126, 0.7225], ["O", 0.6627, 0.1261, 0.9167], ["O", 0.9463, 0.9552, 0.8669], ["O", 0.8518, 0.8154, 0.7185], ["Be", 0.3204, 0.67, 0.709], ["O", 0.8252, 0.5243, 0.9135], ["O", 0.5179, 0.3554, 0.8584], ["O", 0.4992, 0.9899, 0.6697], ["O", 0.3344, 0.353, 0.9124], ["Be", 0.5784, 0.2416, 0.7857], ["O", 0.1996, 0.6061, 0.8111], ["O", 0.7725, 0.6448, 0.8622], ["O", 0.5453, 0.2935, 0.9156], ["O", 0.3323, 0.212, 0.9604], ["Be", 0.3143, 0.9231, 0.9458], ["O", 0.9317, 0.4428, 0.6724], ["O", 0.4837, 0.7028, 0.8156], ["Be", 0.9199, 0.1912, 0.833], ["Be", 0.4889, 0.9473, 0.7427], ["O", 0.9719, 0.9545, 0.9631], ["O", 0.6504, 0.7348, 0.7653], ["Be", 0.3544, 0.9437, 0.6886], ["Be", 0.6468, 0.6641, 0.9484], ["O", 0.6131, 0.5466, 0.815], ["Be", 0.4068, 0.2492, 0.8355], ["Be", 0.9039, 0.2983, 0.693], ["Be", 0.6308, 0.696, 0.8017], ["O", 0.522, 0.3754, 0.7193], ["Be", 0.6985, 0.1216, 0.7881], ["Be", 0.9026, 0.298, 0.7488], ["O", 0.0045, 0.9959, 0.67], ["Be", 0.8323, 0.6738, 0.7038], ["O", 0.3263, 0.6734, 0.9628]]}, "definitions": "The barrier for holes is the channel's valence edge less the insulator's, and that for electrons is the insulator's conduction edge less the channel's. By our own rule, the glass's valence edge passes over one filled level for every 20 anions, which in oxides usually puts it 0.2 to 0.7 eV under the highest, and with nitrogen can put it further. Its conduction edge passes over up to as many empty levels that are spread over fewer than ten atoms.", "run_times": ["r²SCAN and HSE06 on the channel's crystal (8 atoms): 8 s on 16 vCPUs (Intel Xeon).", "melt, quench and vibrations of the glass with PET-MAD, 6 runs (152 atoms): 3,662 to 5,825 s each on 4 vCPUs (AMD EPYC).", "r²SCAN relaxation of the glass in the DFT code, 6 runs (152 atoms): 61 to 230 s each on 16 vCPUs (AMD EPYC, Intel Xeon).", "levels of the glass in the DFT code, once with HSE06 and twice with dielectric-dependent PBE0, 6 runs (152 atoms): 126 to 235 s each on 16 vCPUs (AMD EPYC, Intel Xeon).", "melt and quench of the insulator on the channel with PET-MAD, 10 runs (322 atoms): 1,888 to 2,488 s each on 16 vCPUs (AMD EPYC).", "r²SCAN relaxation of the stack in the DFT code, 10 runs (418 atoms): 136 to 324 s each on 16 vCPUs (AMD EPYC)."]}